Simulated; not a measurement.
{"formula": "Mg4CuIn", "space_group": "C2/c", "property": "Bader charges", "method": {"name": "r²SCAN, with Bader's analysis of the density", "program": "our DFT code", "known_error": "In our tests on over 100 crystals, our DFT code's and VASP's mean charges of an element differed by 0.01 e in the median, and by about 0.3 e at most, in perchlorates, where our DFT code's match a calculation with all the electrons."}, "notes": ["A Bader charge is not an oxidation state: in a salt it's usually smaller, and in an alloy it also counts how the atoms share the space.", "Our own script averages the atoms' charges, and gives any maximum of the density on a bond between two like atoms of a non-metal or metalloid to those atoms.", "Electrons between the atoms, as in an electride, count as an atom's unless the density has a maximum there."], "values": {"mean_charges_e": {"Mg": 1.37, "Cu": -2.68, "In": -2.8}, "mean_basin_volumes_Å3": {"Mg": 9.0, "Cu": 36.2, "In": 52.1}}, "structure": {"cell": {"a": 8.06, "b": 12.456, "c": 5.257, "beta": 109.62}, "sites": [["Mg", "8f", 0.1103, 0.1737, 0.0603], ["Mg", "8f", 0.2137, 0.4174, 0.3535], ["Cu", "4e", 0, 0.002, 0.25], ["In", "4e", 0, 0.6251, 0.25]], "relaxed_in": "r²SCAN", "starting_structure": "a calculated one from the Alexandria database"}, "ground_state": {"method": "r²SCAN", "program": "our DFT code", "energy_above_hull_meV_per_atom": 26, "magnetic_order": "none"}, "run_times": {"this_property": ["Our DFT code, r²SCAN single point with Bader charges (12 atoms, 384 k-points): 17 s on 16 vCPUs (AMD EPYC)."]}}